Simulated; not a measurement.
{"material": "TaS₂ on SiGe(001)", "family": "metallic compounds on silicon and germanium", "design": {"semiconductor": "SiGe", "face": "(001)", "contact": "TaS2"}, "name": "TaS₂ on SiGe(001)", "semiconductor": "SiGe", "semiconductor_face": "(001)", "contact": "TaS2", "contact_structure": "relaxed from COD 9007815", "contact_space_group": "P6_3/mmc", "spin": "none, so any magnetic order is left out", "terminating_element": null, "segregated_element": null, "method": "Periodic cells of alternating semiconductor and contact, each with two interfaces and its own orientation of the contact, which takes the strain. The learned potential PET-MAD chose each cell's endings and arrangement. Our DFT code then relaxed all but the semiconductor's middle in r²SCAN (PAW, 480 eV). A barrier joins r²SCAN's Fermi level to the bulk's HSE06 band edges through the electrostatic potential in that middle, with spin–orbit coupling in the valence edge. It and the interface energy are means of the cell's two interfaces. The interface energy is against the bulk semiconductor and the strained contact, whose strain energy is the learned potential's, at the chemical potentials given, which are in the middle of any range that is left free, and against the pure element for any added atoms. That with no reservoir has each cell at the potentials that favour it least, of those that the two crystals allow. A relaxation has settled once its forces are under 0.12 eV/Å and the next step promises under 0.03 eV, or once they are under 0.35 eV/Å and two steps have gained under 0.03 eV.", "check_against_measurements": {"summary": "This method failed its comparison with measurements on such contacts. Against published barriers of 12 compound contacts on Si and Ge, half of them sputtered nitrides and most with one reading, it was 0.30 eV off (root mean square). The difference between two contacts was 0.36 eV off, which is worse than the 0.26 eV of predicting none, and had the right sign in only 7 of 18 pairs that differ by 0.2 eV or more. Three of the nitrides, including the worst miss, had an amorphous layer at the interface, which the calculation lacks, but it fails without them too. SiGe and interface energies are unchecked. So these values are this method's, and aren't known to be a real contact's.", "properties": {}}, "notes": ["with one cell, the barrier is that of the arrangement found, and another search could give a different one", "every interface is clean and at 0 K; the search lets the outer 3 to 4 Å of each crystal mix, which for a reactive metal can take up most or all of the contact, as that may be only 11 Å thick", "the search is short and can miss the lowest arrangement, and the barriers have no image lowering or band bending", "the k-mesh is shifted to leave out the zone's centre, so states at a band's very edge aren't sampled; a negative barrier means that the Fermi level lies in the band, and its size is rough", "VASP supplied the band edges' small steps from the k-mesh to the true extrema, and the spin–orbit shift", "SiGe is an ordered crystal, which stands for the alloy with equal parts"], "caution": "Some of these results are doubtful; see the notes after them.", "electron_barrier_eV": 0.9, "hole_barrier_eV": 0.13, "hse06_band_gap_eV": 1.03, "interface_energy_J_per_m2": 0.49, "interface_energy_with_no_reservoir_J_per_m2": 1.59, "values_are": "means over the cells", "cells_without_a_result": 0, "barrier_standard_error_eV": 0.14, "barrier_standard_error_is": "from the 0.14 eV by which such a contact's cells usually scatter", "chemical_potentials_against_the_elements_eV": {"Si": 0.01, "Ge": 0.01, "Ta": -1.8, "S": -0.89}, "cells": [{"contact_face": "(0001)", "contact_strains_percent": [-0.3, -4.0], "area_angstrom2": 46.1, "formula": "Ge28S37Si30Ta15", "electron_barrier_eV": 0.9, "hole_barrier_eV": 0.13, "interface_energy_J_per_m2": 0.49, "k_mesh": [6, 4, 1], "largest_force_eV_per_angstrom": 0.118, "relaxation_settled": true, "thickest_mixed_layer_angstrom": 1.0, "contact_atoms": 52, "contact_atoms_over_3.6_angstrom_from_the_semiconductors": 42, "structure_from_the_learned_potential": {"lattice_angstrom": [[3.921, 3.921, 0.0], [-7.841, 3.921, 0.0], [-2.487, 1.02, 50.316]], "species": ["S", "S", "S", "S", "S", "Ge", "S", "S", "S", "Si", "Si", "Si", "Ge", "Ge", "Ge", "Si", "Si", "Si", "Ge", "Ge", "Ge", "Si", "Si", "Si", "Ge", "Ge", "Ge", "Si", "Si", "Si", "Ge", "Ge", "Ge", "Si", "Si", "Si", "Ge", "Ge", "Ge", "Si", "Si", "Si", "Ge", "Ge", "Ge", "Si", "Si", "Si", "Ge", "Ge", "Ge", "Si", "Si", "Si", "Ge", "Ge", "Ge", "Si", "Si", "Si", "Ge", "Ge", "Ge", "Si", "Si", "Si", "S", "S", "S", "S", "S", "S", "S", "S", "S", "Ta", "Ta", "Ta", "Ta", "Ta", "S", "S", "S", "S", "S", "S", "S", "S", "S", "S", "Ta", "Ta", "Ta", "Ta", "Ta", "S", "S", "S", "S", "S", "S", "S", "S", "S", "S", "Ta", "Ta", "Ta", "Ta", "Ta"], "cartesian_positions_angstrom": [[0.272, 4.867, -16.29], [-6.006, 3.297, -16.28], [-5.235, 6.438, -16.268], [-0.522, 1.724, -16.255], [-2.894, 4.065, -16.248], [-2.744, 2.945, -13.979], [-1.091, 4.439, -13.249], [-6.21, 4.011, -12.957], [2.135, 3.988, -12.883], [-4.239, 3.855, -12.043], [0.272, 3.943, -11.738], [3.892, 3.918, -11.618], [-3.936, 5.753, -10.472], [-3.915, 2.015, -10.436], [0.015, 1.998, -10.337], [-1.97, 5.836, -9.075], [-1.98, 2.032, -9.017], [-5.847, 5.871, -9.012], [-5.891, 3.889, -7.654], [1.975, 3.944, -7.651], [-1.957, 3.946, -7.596], [-3.937, 3.918, -6.243], [0.002, 0.003, -6.246], [0.019, 3.924, -6.241], [-3.921, 5.881, -4.852], [0.0, 1.96, -4.852], [-3.921, 1.96, -4.852], [-1.96, 1.96, -3.465], [-1.96, 5.881, -3.465], [1.96, 1.96, -3.465], [-1.96, 3.921, -2.079], [-5.881, 3.921, -2.079], [1.96, 3.921, -2.079], [0.0, 0.0, -0.693], [0.0, 3.921, -0.693], [-3.921, 3.921, -0.693], [0.0, 1.96, 0.693], [-3.921, 1.96, 0.693], [-3.921, 5.881, 0.693], [-1.96, 5.881, 2.079], [1.96, 1.96, 2.079], [-1.96, 1.96, 2.079], [-5.881, 3.921, 3.465], [1.96, 3.921, 3.465], [-1.96, 3.921, 3.465], [0.0, 3.921, 4.852], [-3.921, 3.921, 4.852], [0.0, 0.0, 4.852], [-3.922, 1.965, 6.245], [-3.923, 5.874, 6.245], [-0.002, 1.959, 6.238], [1.952, 1.959, 7.633], [-1.958, 1.952, 7.634], [-1.963, 5.877, 7.638], [-1.92, 3.907, 9.022], [-5.929, 3.922, 9.022], [1.956, 3.914, 9.035], [-3.926, 3.914, 10.328], [0.029, 3.895, 10.478], [3.88, 3.929, 10.477], [-3.902, 2.007, 11.738], [-3.957, 5.814, 11.741], [-0.01, 1.948, 11.933], [-1.97, 5.87, 13.061], [-5.832, 5.57, 13.23], [-2.03, 2.253, 13.229], [-2.028, 4.118, 14.362], [-5.826, 3.702, 14.363], [2.514, 3.049, 14.82], [1.394, 4.775, 14.824], [-2.199, 5.883, 18.043], [0.154, 3.526, 18.045], [-2.986, 2.75, 18.049], [-5.334, 5.096, 18.054], [-0.624, 0.394, 18.051], [-3.516, 4.562, 19.628], [-0.38, 5.345, 19.622], [1.973, 2.996, 19.625], [-6.651, 3.777, 19.63], [-1.166, 2.21, 19.625], [-2.983, 2.742, 21.198], [0.154, 3.528, 21.196], [-5.334, 5.098, 21.202], [-2.195, 5.88, 21.198], [-0.63, 0.392, 21.2], [-1.658, 4.091, 24.484], [1.478, 4.875, 24.484], [-4.011, 6.444, 24.484], [-4.795, 3.307, 24.484], [0.694, 1.738, 24.484], [-3.477, 4.625, 26.059], [-0.341, 5.409, 26.06], [2.012, 3.057, 26.059], [-6.614, 3.84, 26.06], [-1.125, 2.272, 26.06], [-1.656, 4.093, 27.635], [1.48, 4.877, 27.635], [-4.009, 6.445, 27.635], [-4.792, 3.31, 27.636], [0.697, 1.741, 27.636], [-3.01, 2.754, 30.901], [0.123, 3.533, 30.893], [-5.365, 5.107, 30.937], [-2.232, 5.873, 30.89], [-0.672, 0.401, 30.888], [-3.537, 4.556, 32.485], [-0.403, 5.351, 32.467], [1.931, 3.024, 32.484], [-6.697, 3.764, 32.457], [-1.194, 2.217, 32.471]]}, "structure_relaxed_in_r2scan": {"lattice_angstrom": [[3.921, 3.921, 0.0], [-7.841, 3.921, 0.0], [-2.483, 1.047, 50.295]], "species": ["S", "S", "S", "S", "S", "Ge", "S", "S", "S", "Si", "Si", "Si", "Ge", "Ge", "Ge", "Si", "Si", "Si", "Ge", "Ge", "Ge", "Si", "Si", "Si", "Ge", "Ge", "Ge", "Si", "Si", "Si", "Ge", "Ge", "Ge", "Si", "Si", "Si", "Ge", "Ge", "Ge", "Si", "Si", "Si", "Ge", "Ge", "Ge", "Si", "Si", "Si", "Ge", "Ge", "Ge", "Si", "Si", "Si", "Ge", "Ge", "Ge", "Si", "Si", "Si", "Ge", "Ge", "Ge", "Si", "Si", "Si", "S", "S", "S", "S", "S", "S", "S", "S", "S", "Ta", "Ta", "Ta", "Ta", "Ta", "S", "S", "S", "S", "S", "S", "S", "S", "S", "S", "Ta", "Ta", "Ta", "Ta", "Ta", "S", "S", "S", "S", "S", "S", "S", "S", "S", "S", "Ta", "Ta", "Ta", "Ta", "Ta"], "cartesian_positions_angstrom": [[0.276, 4.843, -16.283], [-6.021, 3.277, -16.275], [-5.235, 6.386, -16.271], [-0.546, 1.69, -16.263], [-2.904, 4.034, -16.267], [-2.764, 2.935, -13.888], [-1.086, 4.417, -13.276], [-6.187, 4.018, -12.963], [2.134, 4.046, -12.889], [-4.248, 3.853, -11.977], [0.266, 3.937, -11.737], [3.901, 3.927, -11.623], [-3.942, 5.77, -10.461], [-3.925, 1.994, -10.41], [0.017, 1.995, -10.336], [-1.98, 5.836, -9.047], [-1.974, 2.036, -9.003], [-5.852, 5.877, -8.998], [-5.894, 3.898, -7.647], [1.971, 3.949, -7.644], [-1.961, 3.944, -7.584], [-3.939, 3.917, -6.239], [-0.001, 0.003, -6.245], [0.015, 3.925, -6.239], [-3.921, 5.881, -4.852], [0.0, 1.96, -4.852], [-3.921, 1.96, -4.852], [-1.96, 1.96, -3.465], [-1.96, 5.881, -3.465], [1.96, 1.96, -3.465], [-1.96, 3.921, -2.079], [-5.881, 3.921, -2.079], [1.96, 3.921, -2.079], [0.0, 0.0, -0.693], [0.0, 3.921, -0.693], [-3.921, 3.921, -0.693], [0.0, 1.96, 0.693], [-3.921, 1.96, 0.693], [-3.921, 5.881, 0.693], [-1.96, 5.881, 2.079], [1.96, 1.96, 2.079], [-1.96, 1.96, 2.079], [-5.881, 3.921, 3.465], [1.96, 3.921, 3.465], [-1.96, 3.921, 3.465], [0.0, 3.921, 4.852], [-3.921, 3.921, 4.852], [0.0, 0.0, 4.852], [-3.923, 1.967, 6.241], [-3.923, 5.874, 6.241], [-0.002, 1.96, 6.234], [1.952, 1.96, 7.624], [-1.958, 1.959, 7.624], [-1.963, 5.88, 7.63], [-1.926, 3.913, 9.012], [-5.925, 3.926, 9.012], [1.955, 3.919, 9.013], [-3.926, 3.919, 10.314], [0.032, 3.905, 10.443], [3.878, 3.932, 10.443], [-3.897, 2.01, 11.731], [-3.959, 5.828, 11.731], [-0.007, 1.958, 11.904], [-1.968, 5.879, 13.037], [-5.84, 5.575, 13.205], [-2.016, 2.263, 13.206], [-2.026, 4.126, 14.344], [-5.834, 3.712, 14.343], [2.498, 3.047, 14.814], [1.397, 4.789, 14.812], [-2.2, 5.879, 18.064], [0.153, 3.523, 18.065], [-2.985, 2.745, 18.067], [-5.335, 5.092, 18.072], [-0.628, 0.391, 18.069], [-3.516, 4.572, 19.644], [-0.376, 5.351, 19.639], [1.975, 3.004, 19.641], [-6.653, 3.781, 19.645], [-1.17, 2.216, 19.643], [-2.985, 2.741, 21.214], [0.152, 3.525, 21.21], [-5.336, 5.095, 21.214], [-2.197, 5.878, 21.214], [-0.631, 0.39, 21.215], [-1.647, 4.092, 24.483], [1.487, 4.876, 24.482], [-4.001, 6.444, 24.482], [-4.785, 3.308, 24.482], [0.704, 1.74, 24.484], [-3.465, 4.616, 26.056], [-0.33, 5.406, 26.057], [2.024, 3.05, 26.056], [-6.606, 3.834, 26.057], [-1.118, 2.262, 26.057], [-1.647, 4.092, 27.629], [1.487, 4.876, 27.631], [-4.001, 6.443, 27.63], [-4.786, 3.309, 27.63], [0.705, 1.74, 27.629], [-3.031, 2.748, 30.876], [0.127, 3.51, 30.865], [-5.371, 5.086, 30.919], [-2.222, 5.88, 30.862], [-0.669, 0.4, 30.857], [-3.519, 4.585, 32.456], [-0.404, 5.304, 32.44], [1.96, 3.034, 32.448], [-6.734, 3.744, 32.438], [-1.234, 2.235, 32.442]]}}], "notes_on_the_results": {"notes": ["at hole barriers under 0.13 eV the Fermi level is inside r²SCAN's own valence band, whose holes may hold the barrier up", "the search could add or remove atoms at the chemical potentials given, as if from a reservoir, and the interface energy includes what that gained; had the two crystals been their only source, with pure elements left over, the same cells would give 1.59 J/m², or less if those elements reacted in turn"]}, "run_times": ["structure search with the learned potential PET-MAD (110 atoms): 377 s on 16 vCPUs (Intel Xeon).", "r²SCAN relaxation in our DFT code (110 atoms): 178 s on 16 vCPUs (AMD EPYC).", "r²SCAN single point in our DFT code (110 atoms): 703 s on 16 vCPUs (Intel Xeon)."]}